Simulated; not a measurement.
{"formula": "YMg4Cu", "space_group": "Cmmm", "property": "electric field gradients and quadrupole couplings", "method": {"name": "r²SCAN", "program": "dft", "known_error": "In our tests on 74 crystals, 83 quadrupole couplings of various elements lay typically 10% from the measured ones, and within 25% four times in five, though small ones can be far off."}, "notes": ["The gradients are for atoms at rest. Vzz is the tensor's principal value of largest size. A coupling is the size of eQVzz/h, for the isotope's tabulated quadrupole moment Q (Stone, IAEA, INDC(NDS)-0833, 2021). A site's number counts its element's sites in the structure's order."], "caution": "The crystal's structure or ground state is in some doubt; see the notes after the results.", "values": {"sites": {"Y1": {"Vzz_1e21_V_per_m2": 5.9, "asymmetry": 0.18}, "Y2": {"Vzz_1e21_V_per_m2": 6.29, "asymmetry": 0.07}, "Mg1": {"Vzz_1e21_V_per_m2": 0.36, "asymmetry": 0.68, "isotope": "25Mg", "quadrupole_coupling_size_MHz": 1.74, "highest_NQR_line_MHz": 0.486}, "Mg2": {"Vzz_1e21_V_per_m2": 0.21, "asymmetry": 0.58, "isotope": "25Mg", "quadrupole_coupling_size_MHz": 1.03, "highest_NQR_line_MHz": 0.293}, "Mg3": {"Vzz_1e21_V_per_m2": 0.34, "asymmetry": 0.07, "isotope": "25Mg", "quadrupole_coupling_size_MHz": 1.64, "highest_NQR_line_MHz": 0.492}, "Mg4": {"Vzz_1e21_V_per_m2": -0.71, "asymmetry": 0.33, "isotope": "25Mg", "quadrupole_coupling_size_MHz": 3.41, "highest_NQR_line_MHz": 1.0}, "Mg5": {"Vzz_1e21_V_per_m2": -0.59, "asymmetry": 0.72, "isotope": "25Mg", "quadrupole_coupling_size_MHz": 2.86, "highest_NQR_line_MHz": 0.793}, "Mg6": {"Vzz_1e21_V_per_m2": -0.72, "asymmetry": 0.57, "isotope": "25Mg", "quadrupole_coupling_size_MHz": 3.48, "highest_NQR_line_MHz": 0.989}, "Cu": {"Vzz_1e21_V_per_m2": 1.73, "asymmetry": 0.56, "Vzz_axis": "along c", "isotope": "63Cu", "quadrupole_coupling_size_MHz": 9.19, "highest_NQR_line_MHz": 4.83}}}, "structure": {"cell": {"a": 13.502, "b": 20.225, "c": 3.873}, "sites": [["Y", "4g", 0.3013, 0, 0], ["Y", "4i", 0, 0.3675, 0], ["Mg", "2a", 0, 0, 0], ["Mg", "2c", 0.5, 0, 0.5], ["Mg", "4i", 0, 0.1654, 0], ["Mg", "8p", 0.2453, 0.1687, 0], ["Mg", "8q", 0.119, 0.2558, 0.5], ["Mg", "8q", 0.1314, 0.0802, 0.5], ["Cu", "8q", 0.1591, 0.3947, 0.5]], "relaxed_in": "r²SCAN", "starting_structure": "a calculated one from the Materials Project"}, "ground_state": {"method": "r²SCAN", "program": "dft", "energy_above_hull_meV_per_atom": 0, "magnetic_order": "none"}, "notes_on_the_results": {"notes": ["By Löwdin's projections, Cu's d orbitals hold 9.76 electrons, and dxy + dx²−y² − (dxz + dyz)/2 − dz² is +0.01, with z along the axis of Vzz. These counts move charge from anions to cations, so they compare only between sites with like neighbours, and to about 0.03 electron. A positive imbalance makes Vzz more positive, but uneven p orbitals, which aren't counted, often outweigh it.", "At Y1, Y2, Mg1, Mg2, Mg3, Mg4, Mg5 and Mg6, a coarser mesh of k-points may change the gradient by up to a quarter, or by 0.04 × 10²¹ V/m² where it is small.", "The remaining notes are on the crystal's structure and ground state.", "Learned potentials relaxed some other structures of this formula and put them higher, and DFT didn't calculate them, so one may still be lower."]}, "run_times": {"this_property": ["r²SCAN single point with electric field gradients, 2 runs (24 atoms): 21 s (168 k-points) and 25 s (432 k-points) on 16 vCPUs (AMD EPYC).", "r²SCAN single point (24 atoms, 168 k-points): 31 s on 16 vCPUs (AMD EPYC).", "Together these used 21 vCPU-minutes."]}}